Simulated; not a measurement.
{"formula": "Cr3Pt", "space_group": "Pm-3n", "property": "lattice thermal conductivity", "of": {"temperature_K": 300}, "method": {"name": "the phonons' Boltzmann equation with three-phonon, four-phonon and isotope scattering but none by electrons or spins, and wave-like tunnelling between branches, on forces from r²SCAN", "program": "The DFT code, phono3py 4.13 and FourPhonon 1.3, with our own scripts for the force constants", "known_error": "In our test on six metals, against the lattice's part in published calculations that have the electrons' scattering, three came within 15% and three were about 2 to 4 times too high, and four carbides and nitrides that we checked for their high values were 4 to 9 times too high."}, "notes": ["The conductivity is a mean over directions, for the perfect lattice as it is at 0 K, whether or not that survives to this temperature.", "The force constants were fitted to the forces in 62 randomly displaced supercells, without the long-range forces of Born charges, which need a gap.", "In r²SCAN the crystal has no gap, or one of under 0.1 eV. Heat that electrons carry, which is most of a good metal's, is left out, and so is their scattering of phonons. In our test, InAs, InSb and black phosphorus, whose calculated gaps are under 0.1 eV, came within 13% of their measured conductivities. Cu, TiC and θ-TaN came within 15% of the lattice's part in published calculations that have that scattering, but W was 4 times as high. Al was about 2 to 3.5 times as high as published even without it. TiN, HfN, TaC and NbC, which were checked for their high values, were 4 to 9 times as high as published lattice parts.", "The strongest bonds set the cubic forces' share, which says little of a loosely held atom.", "The carriers' medians are weighted by the heat that each mode carries, and that of the free path needn't be the product of the other two. These medians follow whichever modes still carry the heat, so more scattering can raise them.", "Branches are counted from the lowest at each wavevector.", "The phonons' mesh has 1,331 wavevectors, and a listed mode's share of the heat is that of all its equivalent wavevectors together. The modes nearest Γ also stand for the longer waves that the mesh misses, so their shares, and those of the lowest frequencies, depend on the mesh.", "Tunnelling between branches is in the conductivity, and is left out of the shares of the heat and of the medians. Tunnelling isn't calculated again for any figure in grains, with one isotope or without four-phonon scattering.", "The grains' walls are taken to scatter every phonon.", "The heat capacity and the diffusivity too are the vibrations' alone.", "The supercells' electrons are smeared by 0.2 eV, which weakens any anomaly that comes from the Fermi surface.", "Wavevectors q are in the reciprocal axes of the conventional cell.", "The values leave out spin–orbit coupling.", "The remaining notes are on the crystal's structure and ground state.", "r²SCAN puts the magnetic metals Cr, Fe and Co too low in energy beside many of their compounds, so one that has been made can seem unstable, most of all where that element is among its competing phases.", "r²SCAN can give a metal moments that are too large, or that the real one lacks, and can choose the wrong order.", "r²SCAN's large moments on Cr made several metals' volumes over 5% too large in our tests."], "caution": "Some of these results are doubtful; see the notes after them.", "values": {"conductivity_W_per_m_K": 12, "isotopically_pure_conductivity_W_per_m_K": 13, "conductivity_in_100_nm_grains_W_per_m_K": 7.7, "lattice_thermal_diffusivity_mm2_per_s": 4.4, "isochoric_heat_capacity_MJ_per_m3_K": 2.77, "heat_carriers": {"median_free_path_nm": 48, "median_speed_km_per_s": 2.4, "median_lifetime_ps": 20, "percent_of_heat_capacity_that_carries_half_the_heat": 1.7}, "frequency_below_which_heat_is_carried_cm-1": {"50%": 70, "90%": 222}, "percent_of_heat_by_frequency_cm-1": {"0 to 25": 9, "25 to 50": 19, "50 to 75": 24, "75 to 100": 20, "100 to 125": 3, "125 to 150": 0, "150 to 175": 3, "175 to 200": 5, "200 to 225": 7, "225 to 250": 8, "over 250": 2}, "percent_of_heat_by_branch": {"1": 24, "2": 20, "3": 25, "4": 3, "5": 2, "6": 1, "7 to 24": 25}, "modes_that_carry_the_most_heat": [{"branch": 3, "at": "q = (1/11, 1/11, 0)", "equivalent_wavevectors": 12, "frequency_cm-1": 42, "speed_km_per_s": 4.5, "lifetime_ps": 48, "percent_of_heat": 4.4}, {"branch": 3, "at": "q = (1/11, 0, 0)", "equivalent_wavevectors": 6, "frequency_cm-1": 32, "speed_km_per_s": 5.0, "lifetime_ps": 56, "percent_of_heat": 3.6}, {"branch": 1, "at": "q = (1/11, 0, 0)", "equivalent_wavevectors": 6, "frequency_cm-1": 17, "speed_km_per_s": 2.7, "lifetime_ps": 170, "percent_of_heat": 3.2}, {"branch": 2, "at": "q = (1/11, 0, 0)", "equivalent_wavevectors": 6, "frequency_cm-1": 17, "speed_km_per_s": 2.7, "lifetime_ps": 170, "percent_of_heat": 3.2}, {"branch": 3, "at": "q = (2/11, 1/11, 0)", "equivalent_wavevectors": 24, "frequency_cm-1": 66, "speed_km_per_s": 4.1, "lifetime_ps": 27, "percent_of_heat": 3.2}, {"branch": 3, "at": "q = (1/11, 1/11, 1/11)", "equivalent_wavevectors": 8, "frequency_cm-1": 50, "speed_km_per_s": 4.3, "lifetime_ps": 60, "percent_of_heat": 2.9}, {"branch": 3, "at": "q = (2/11, 1/11, 1/11)", "equivalent_wavevectors": 24, "frequency_cm-1": 70, "speed_km_per_s": 3.9, "lifetime_ps": 28, "percent_of_heat": 2.9}, {"branch": 1, "at": "q = (1/11, 1/11, 0)", "equivalent_wavevectors": 12, "frequency_cm-1": 24, "speed_km_per_s": 2.7, "lifetime_ps": 83, "percent_of_heat": 2.7}], "heat_capacity_weighted_anharmonic_linewidth_percent_of_frequency": 0.48, "cubic_forces_at_classical_thermal_displacements_percent_of_harmonic": 14, "four_phonon_percent_of_heat_carrying_phonons_scattering": 5, "tunnelling_percent_of_conductivity": 2}, "structure": {"cell": {"a": 4.815}, "sites": [["Cr", "6c", 0.25, 0, 0.5], ["Pt", "2a", 0, 0, 0]], "relaxed_in": "r²SCAN", "starting_structure": "a measured one from the Crystallography Open Database"}, "ground_state": {"method": "r²SCAN", "program": "dft", "energy_above_hull_meV_per_atom": 93, "magnetic_order": "antiferromagnetic"}, "notes_on_the_results": {"notes": ["Its phonons live so long that scattering by electrons, which is left out, may well dominate. So the conductivity may be several times too high, and fall too fast with temperature.", "The forces are those of the antiferromagnetic state that was calculated, at 0 K. Its spins then have less symmetry than the crystal, so the fit averages the force constants over their domains, and misses the harmonic forces by 10.0%. Heat that the spins carry is left out, and so is their scattering of phonons. That scattering would lower the lattice's part, above all where the spins are disordered.", "The conductivity would be 5% higher without four-phonon scattering, and 1% lower in the relaxation-time approximation.", "Our own correction for the longest sound waves, which phono3py's mesh samples poorly, gives 9% of the conductivity.", "A separate calculation of its harmonic spectrum, by frozen waves, found no imaginary mode at its own wavevectors.", "The remaining notes are on the crystal's structure and ground state.", "Its volume ends 7% larger than in the measured structure from which it began, which is beyond the usual error.", "In its magnetic order, a distortion strains the crystal by up to 0.5% and shifts atoms by up to 0.02 Å, which is averaged out in the structure that is given."]}, "run_times": {"this_property": ["Drawing of randomly displaced supercells: 1 s on 4 vCPUs (AMD EPYC).", "r²SCAN single point, 66 runs (spin-polarised): from 33 s (24 atoms, 48 k-points) to 2.2 min (40 atoms, 98 k-points) on 16 vCPUs, summing to 69 min.", "phono3py and FourPhonon, phonon Boltzmann transport with three-phonon scattering and randomly sampled four-phonon processes, after a fit of force constants to given forces (8 atoms, 1,331 three-phonon q-points): 76 s on 16 vCPUs (AMD EPYC).", "Together these used 19 vCPU-hours."]}}